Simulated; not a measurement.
{"property": "binding of a point defect to a dislocation", "host": "AlAs", "host_structure": "zinc-blende", "dislocation": "30° Shockley partial", "burgers_vector": "1/6⟨112⟩, 2.32 Å long", "line": "⟨110⟩", "glide_plane": "{111}", "core": "Al core", "form": "glide set, with its core atoms paired along the line", "defect": "interstitial Be", "series": ["Interstitials at the 30° Shockley partial (Al core) in AlAs, by defect", "Interstitial Be at the dislocations of AlAs, by dislocation"], "definition": "The defect's energy in the perfect crystal less that at its best place found at the core, each over the same cell without it, so that a positive value means attraction. The defect is defined by the atoms added and removed, and may take any shape. The main value has the Fermi level at the middle of each method's own gap, and on each side the charge that HSE06 makes stable there, among those found. The cores' own bands keep their filling.", "cell": "A periodic cell of 576 atoms, 16.1 Å long along the line, has two straight dislocations of opposite sign, joined by a ribbon of intrinsic stacking fault. Each lies 19 Å from the nearest other, and the cell was strained to cancel its mean stress, except along the line. The two cores are chemically unlike, and can carry opposite charges, which shifts each one's electrostatic potential. One dislocation takes the defect.", "method": "Plane-wave PAW DFT in our DFT code, at 0 K, with no vibrations or spin–orbit coupling. Every run has a cutoff of 330 eV (the middle of its fade, and below the program's default for many elements), with our DFT code's larger frozen core for As, and Gaussian smearing of 0.01 eV. r²SCAN relaxed the structures, at its own lattice. The values in HSE06 and a dielectric-dependent r²SCAN hybrid (12.1% exact exchange, which is 1/ε∞ in r²SCAN) are single points on those. Each supercell's energy follows our DFT code's search for lower electronic states, magnetic ones included. The reference is a perfect supercell of 576 atoms with the same length along the line. Forces are under 0.02 eV/Å, at the k-point (¼, ¼, ¼). Charged cells have Kumagai and Oba's correction, with r²SCAN's static permittivity (a mean of 10.3), and the two cells are aligned by the potential at the atoms farthest from the cores. A charge counts only where our own test finds its carriers bound to the defect, and not spread through the cell or along a core. A carrier that only a hybrid's own relaxation would trap is missed.", "search": "At the core the learned potential PET-MAD made 96 relaxations, from unlike hollows and other places and from random leaps. At each charge of the main search another learned potential relaxed 76 starts. In 208 more in all, the interstitial had changed places with a near atom. DFT relaxed 22 structures: the lowest of those, and at other charges its own lowest. The perfect crystal was searched likewise, with 18 in DFT.", "known_errors": "This kind of calculation missed its small check against measurements. In Si, r²SCAN binds neutral O 44% and neutral B 90% more strongly than measured, and neutral Au 53% more weakly, though measurements average over sites. A weaker check of sites, mostly against images of nitride alloys, passed with 9 of 10: in eight cases in GaN, AlN and diamond (four from one experiment) r²SCAN puts the solute on the observed side of the core, as its size alone would, and in GaN it picks the dislocation that gathers more Al, but not the one that gathers more Mg. Binding energies in other hosts, and the charge levels, are unchecked. In 15 repeats, a cell with 1.8 times the atoms changed r²SCAN's binding by 0.025 eV (3%) on average, and by up to 0.08 eV (20%) for a charged dopant in GaAs. In 5, a longer line changed it by 0.016 eV (1%) on average. In 29 random cases, two searches from different seeds, one twice as wide and neither with exchanges of atoms, gave main values within 0.05 eV in 25. For a vacancy and an interstitial in SiC they differed by 0.6 and 0.7 eV (19 and 66%). In 6 cases the energy at some charge differed by over 0.1 eV, so the other charges and the levels are less sure. On 67 bindings in 14 semiconductors, r²SCAN in VASP differed by 0.024 eV (2%) on average, and at most by 0.18 eV (43%), for Cu in InP. That leaves out five in which VASP ended in another spin state, and those in which it gave no value. In 58 tests of r²SCAN, PBEsol and RPBE on small cells, these settings gave forces within 0.5% of those at 600 eV with the default cores.", "doubts": ["A charged defect's binding here includes the electrostatic potential of a charged line, which depends on the distance to the other core, and in a real crystal on its screening."], "charge": {"at_the_core": 2, "in_the_perfect_crystal": 2}, "binding_energy_eV": {"r²SCAN": 0.88, "HSE06": 0.89, "dielectric-dependent r²SCAN hybrid": 0.9}, "agreement": "All find attraction. They span 0.02 eV, or 2% of their mean size.", "by_charge": {"+3": {"r²SCAN at the core": "3 As + 4 Al at 2.27–2.79 Å, 1.0 μB, but not stable while the clean core is neutral, so the core itself may hold these carriers", "r²SCAN in the perfect crystal": "not calculated"}, "+2": {"r²SCAN at the core": "3 As + 4 Al at 2.27–2.79 Å, 0.0 μB", "r²SCAN in the perfect crystal": "4 As + 6 Al at 2.39–2.94 Å, 0.0 μB", "binding_eV": {"r²SCAN": 0.88, "HSE06": 0.89}}, "+1": {"r²SCAN at the core": "2 As + 4 Al at 2.20–2.56 Å, 1.0 μB", "r²SCAN in the perfect crystal": "3 As + 3 Al at 2.31–2.48 Å, 1.0 μB", "binding_eV": {"r²SCAN": 0.84, "HSE06": 0.82}}, "0": {"r²SCAN at the core": "3 As + 2 Al at 2.27–2.52 Å, 0.0 μB", "r²SCAN in the perfect crystal": "4 As + 1 Al at 2.17–2.49 Å, 0.0 μB", "binding_eV": {"r²SCAN": 0.66, "HSE06": 0.76}}, "−1": {"r²SCAN at the core": "not calculated", "r²SCAN in the perfect crystal": "3 As + 1 Al at 2.19–2.47 Å, 1.0 μB, and metastable, as freeing carriers to a band gains 0.28 eV"}, "−2": {"r²SCAN at the core": "changes the other dislocation's bonds, probably by passing carriers to it", "r²SCAN in the perfect crystal": "3 As + 3 Al at 2.25–2.61 Å, 0.0 μB, and metastable, as freeing carriers to a band gains 0.64 eV"}}, "charge_levels": {"about": "Transitions between the charges that count, in eV above the perfect crystal's valence edge, so with no shallow, hydrogen-like ones. HSE06 has only the charges that r²SCAN makes stable, or nearly so, in or near its gap, at the core or in the crystal. The core's are given only within the window in which the clean core stays neutral, as judged by the clean array's bands and by opening a bond to trap two carriers.", "r²SCAN": {"crystal's_gap": 1.81, "in_the_perfect_crystal": {"+2/0": 1.27}, "window": [0.69, 1.4], "at_the_core": {"+2/+1": 1.35}, "binding_eV_with_the_Fermi_level_at_the_window's_ends": [0.88, 0.67]}, "HSE06": {"crystal's_gap": 2.09, "in_the_perfect_crystal": {"+2/0": 1.46}, "window": [0.86, 1.83], "at_the_core": {"+2/0": 1.52}, "binding_eV_with_the_Fermi_level_at_the_window's_ends": [0.89, 0.76]}}, "by_place": {"about": "r²SCAN's binding at each unlike place that it relaxed, with the charge +2 there and in the perfect crystal.", "columns": ["x from the core's middle (Å)", "y", "the clean site's volume (% over the crystal's)", "nearest atoms", "binding (eV)"], "rows": [[1.0, 2.4, -0.4, "3 As + 4 Al at 2.27–2.79 Å", 0.88], [-1.1, -1.0, 1.4, "3 As + 4 Al at 2.26–2.70 Å", 0.65], [-2.0, 2.0, 0.8, "4 As + 3 Al at 2.32–2.89 Å", 0.51], [-0.4, -0.3, 3.7, "3 As + 1 Al at 2.32–2.56 Å", 0.41], [-1.1, 3.8, -1.3, "4 As at 2.25–2.47 Å", 0.29], [-1.6, -7.8, 2.0, "4 As + 1 Al at 2.36–2.94 Å", 0.04]]}, "structures_in_r²SCAN": {"about": "Of the main states. Atoms are given in Å from the guest, with z along the line, and at the core y normal to {111}. The crystal's nearest neighbours are 2.46 Å apart. An interstitial's clean site is the six nearest atoms of the clean cell. A Löwdin charge depends on its basis, and suits only a comparison of the two places.", "clean_core": {"period_ang": 8.03, "in_8.03_ang_of_line": {"rings_of_3_4_5_or_7_atoms": {"5": 3}, "atoms_without_their_four_usual_neighbours": {"Al bonded to 1 Al and 3 As": 2}}, "shortest_and_longest_bonds_ang": {"Al–As": [2.41, 2.56], "Al–Al": [2.59, 2.59]}, "least_and_greatest_bond_angle_deg": [87, 128]}, "at_the_core": {"ang_from_the_core's_middle": 2.6, "side": "the extra half-plane's (compressed)", "clean_site's_Voronoi_volume_percent_over_the_crystal's": -0.4, "electron's_potential_energy_at_the_clean_site_over_the_far_atoms'_eV": 0.54, "nearest_atoms": "3 As + 4 Al at 2.27–2.79 Å", "host_atoms_that_moved_over_0.3_bonds": 0, "Lowdin_charge_e": 1.47, "moment_added_to_the_cell_muB": 0.0, "charge_correction_eV": 0.29, "atoms": ["Be 0.00 0.00 0.00", "As -0.97 0.61 -1.96", "As -0.90 0.56 2.06", "As 2.36 0.34 -0.13", "Al -0.89 -1.80 -1.39", "Al -0.86 -1.85 1.41", "Al -2.17 1.45 0.10", "Al 1.42 1.36 1.98", "Al 1.38 1.34 -2.18", "Al 2.34 -2.19 -0.36", "As 1.25 -2.97 1.70", "As 1.07 -2.88 -2.37", "As -4.35 0.41 0.25", "As -2.09 3.85 0.09"]}, "in_the_perfect_crystal": {"nearest_atoms": "4 As + 6 Al at 2.39–2.94 Å", "host_atoms_that_moved_over_0.3_bonds": 0, "Lowdin_charge_e": 1.48, "moment_added_to_the_cell_muB": 0.0, "charge_correction_eV": 0.29, "atoms": ["Be 0.00 0.00 0.00", "As 2.25 0.80 0.00", "As 0.00 -2.39 0.00", "As -1.13 0.80 -1.95", "As -1.13 0.80 1.96", "Al 2.40 -1.70 0.00", "Al 1.20 1.70 -2.07", "Al -1.20 -1.70 -2.07", "Al 1.20 1.70 2.08", "Al -1.20 -1.69 2.08", "Al -2.40 1.70 0.00"]}}, "run_times": ["r²SCAN relaxation of the host alone in the dipole's cell, with a search for lower electronic states, in our DFT code (576 atoms): 28 s on one H100.", "a search of a defect's sites and shapes, with the learned potential PET-MAD, 2 runs (576 atoms): 265 to 381 s each on 16 vCPUs (AMD EPYC).", "r²SCAN relaxation of the defect in the dipole's cell, with a search for lower electronic states, in our DFT code, 22 runs (577 atoms): 30 to 160 s each on one H100.", "relaxations with a learned potential, and not DFT, 16 runs (577 atoms): 4 to 20 s each on one shared H100.", "r²SCAN relaxation of the host after the guest has left, in the dipole's cell, with a search for lower electronic states, in our DFT code, 2 runs (576 atoms): 28 to 47 s each on one H100.", "HSE06 single point of the defect in the dipole's cell, with a search for lower electronic states, in our DFT code, 4 runs (577 atoms): 49 to 53 s each on one H100.", "HSE06 single point of the host alone in the dipole's cell, with a search for lower electronic states, in our DFT code (576 atoms): 48 s on one H100.", "r²SCAN relaxation of carriers that the clean core traps, in the dipole's cell, with a search for lower electronic states, in our DFT code, 2 runs (576 atoms): 27 to 141 s each on one H100.", "HSE06 single point of carriers that the clean core traps, in the dipole's cell, with a search for lower electronic states, in our DFT code (576 atoms): 49 s on one H100.", "dielectric-dependent r²SCAN hybrid single point of the defect in the dipole's cell, with a search for lower electronic states, in our DFT code (577 atoms): 70 s on one H100.", "dielectric-dependent r²SCAN hybrid single point of the host alone in the dipole's cell, with a search for lower electronic states, in our DFT code (576 atoms): 67 s on one H100.", "r²SCAN relaxation of the host alone in the perfect supercell, with a search for lower electronic states, in our DFT code (576 atoms): 24 s on one H100.", "r²SCAN relaxation of the defect in the perfect supercell, with a search for lower electronic states, in our DFT code, 18 runs (577 atoms): 28 to 121 s each on one H100.", "HSE06 single point of the defect in the perfect supercell, with a search for lower electronic states, in our DFT code, 4 runs (577 atoms): 50 to 57 s each on one H100.", "HSE06 single point of the host alone in the perfect supercell, with a search for lower electronic states, in our DFT code (576 atoms): 50 s on one H100.", "dielectric-dependent r²SCAN hybrid single point of the defect in the perfect supercell, with a search for lower electronic states, in our DFT code (577 atoms): 69 s on one H100.", "dielectric-dependent r²SCAN hybrid single point of the host alone in the perfect supercell, with a search for lower electronic states, in our DFT code (576 atoms): 72 s on one H100."]}